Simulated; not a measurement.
{"formula": "Ca2LaCBi", "space_group": "P4/mmm", "property": "relaxed structure and formation energy", "method": {"name": "r²SCAN+rVV10", "program": "our DFT code"}, "notes": ["A learned potential took the relaxation's first steps, and DFT finished it. No distortion of lower symmetry was looked for, except any that an order of spins or orbitals brings, so the crystal may be unstable against one.", "The values with spin–orbit coupling rest on a further run, with no atom moved. All the others leave it out. In our tests on six compounds, our DFT code and VASP differed by 0.01 eV per atom on average in the coupling's effect on the formation energy.", "The hull is built from a list of measured and predicted phases of these elements, in the same method. Most of those were relaxed by a learned potential and then loosely by DFT, which in a few left the potential's cell as it was.", "Without spin–orbit coupling, which lowers free atoms of Tl, Pb, Bi and Po, the cohesive energy is too high.", "The states at the Fermi level are averaged over about 0.1 eV.", "Our list of phases has no other structure of this formula, so none was compared."], "structure": {"cell": {"a": 5.049, "c": 5.109}, "sites": [["Ca", "2e", 0, 0.5, 0.5], ["La", "1a", 0, 0, 0], ["C", "1b", 0, 0, 0.5], ["Bi", "1c", 0.5, 0.5, 0]], "relaxed_in": "r²SCAN+rVV10", "before_relaxation": {"source": "a calculated one from the Alexandria database", "space_group": "P4/mmm", "cell": {"a": 5.092, "c": 5.134}, "sites": [["Ca", "2e", 0, 0.5, 0.5], ["La", "1a", 0, 0, 0], ["C", "1b", 0, 0, 0.5], ["Bi", "1c", 0.5, 0.5, 0]]}}, "values": {"formation_energy_eV_per_atom": -0.647, "energy_above_hull_meV_per_atom": 30, "cohesive_energy_eV_per_atom": 4.43, "band_gap_eV": 0.0, "states_at_fermi_level_per_eV_per_atom": 0.32, "unenhanced_sommerfeld_coefficient_mJ_per_K2_per_mol_of_atoms": 0.75, "density_g_per_cm3": 5.61, "volume_Å3_per_atom": 26.05, "magnetic_order": "none", "formation_energy_with_spin_orbit_eV_per_atom": -0.632, "band_gap_with_spin_orbit_eV": 0.0, "states_at_fermi_level_with_spin_orbit_per_eV_per_atom": 0.32, "dimensions_of_bonding": 3, "is_polar": false, "nearest_neighbours_Å": {"Ca–C": 2.52, "La–C": 2.55, "La–Bi": 3.57}, "neighbours": {"Ca": "2 C at 2.52 Å (180° apart), 4 Ca at 3.57 Å, 4 La at 3.59 Å and 4 Bi at 3.59 Å", "La": "2 C at 2.55 Å (180° apart), 4 Bi at 3.57 Å and 8 Ca at 3.59 Å", "C": "4 Ca at 2.52 Å and 2 La at 2.55 Å [CCa₄La₂ octahedron]", "Bi": "4 La at 3.57 Å and 8 Ca at 3.59 Å [cuboctahedron]"}, "lowest_mixture_of_other_formulas": [{"formula": "Ca2Bi", "space_group": "I4/mmm", "share_of_atoms": 0.6, "formation_energy_eV_per_atom": -0.938, "structure_is_from": "the Materials Project"}, {"formula": "La4C5", "space_group": "Pbam", "share_of_atoms": 0.3, "formation_energy_eV_per_atom": -0.309, "structure_is_by_analogy": true}, {"formula": "La2C", "space_group": "R-3m", "share_of_atoms": 0.1, "formation_energy_eV_per_atom": -0.22, "structure_is_by_analogy": true}], "energy_above_that_mixture_meV_per_atom": 30}, "notes_on_the_results": {"notes": ["The formation energy is relative to fcc Ca, double hcp La, graphite and rhombohedral Bi.", "No lower state came from starting with parallel or opposed spins."], "on_the_method": {"known_error": "On compounds with a large volume per atom in our tests, it missed measured formation enthalpies by 0.06 eV per atom and volumes by 1.7% on average. Its competing phases and elements may have used any of our builds. Put on one zero, their energies agreed within 0.13 meV per atom in nine of ten, but about one magnetic run in fifty ended in another state."}}, "run_times": {"relaxation_and_ground_state": ["The learned potential PET-MAD, first guess at the structure, which DFT may not use (5 atoms): 12 s on 4 vCPUs (AMD EPYC).", "Our DFT code, r²SCAN+rVV10 single point, 9 runs: from 4 s (5 atoms, 250 k-points, light settings) to 15 s (10 atoms, 128 k-points, spin-polarised, light settings) on 4 vCPUs (AMD EPYC), summing to 88 s.", "Our DFT code, r²SCAN+rVV10 single point (10 atoms, 128 k-points, spin-polarised, light settings): 7 s on 16 vCPUs (AMD EPYC).", "Our DFT code, r²SCAN+rVV10 relaxation (5 atoms, 288 k-points, 4 steps): 13 s on 4 vCPUs (AMD EPYC).", "Our DFT code, r²SCAN+rVV10 single point with band energies (5 atoms, 320 k-points, bands at 168 k-points): 11 s on 4 vCPUs (AMD EPYC).", "Our DFT code, r²SCAN+rVV10 single point with density of states (5 atoms, 128 k-points, 1,024-point k-mesh for the density of states): 13 s on 4 vCPUs (AMD EPYC).", "Our DFT code, r²SCAN+rVV10+SOC single point with density of states (5 atoms, 128 k-points, 1,024-point k-mesh for the density of states): 38 s on 16 vCPUs (Intel Xeon).", "Together these used 21 vCPU-minutes."]}}